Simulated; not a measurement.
{"step": "SiF2CH3* → CH3* + SiF2*", "face": "ZrSi₂(021)", "about": "Part of a network of reactions for the thermal atomic layer deposition of ZrSi2 on itself. The slab was cut from the crystal at rev-vdW-DF2's lattice (a = 3.698, b = 14.789, c = 3.674 Å), and is 8.9 Å thick, with its lowest 56% of atoms held and Si outermost. In rev-vdW-DF2 it had the lowest surface energy, by only 2.8%, of 36 endings of 9 low-index faces that aren't polar, each in its smallest cell, at chemical potentials midway between those of the film's equilibria with its two neighbouring solids. In rev-vdW-DF2's tests of this slab with Cl, CO and an adatom, a finer k-mesh than the energies' moved an energy of adsorption by up to 0.02 eV (1.3%), a wider cell (where the site was the same) by 0.03 eV (2.3%), and more held layers by 0.10 eV (7.1%), where the percentages are of those energies' mean size. By rev-vdW-DF2's static energies this ending would take up more Si even at the film's Si-poor limit, so a lone fragment here binds to a face that would probably be partly covered.", "method": "Plane-wave PAW DFT in our DFT code. rev-vdW-DF2 made the structures and vibrations, from starts that learned potentials proposed, and r²SCAN+rVV10, optB88-vdW and RPBE are single points on those structures. optB88-vdW is close kin to rev-vdW-DF2, so their agreement shows little, and RPBE has no dispersion, so it binds large fragments too weakly. A star marks what is adsorbed. Each fragment is alone in its cell on a clean face, where a film that grows is crowded and rough. Energies are electronic, with no zero-point energy unless they say so. The slab is Zr18Si36, with its lowest 30 atoms held, in a cell of 0.92 nm² by 25 Å, with a dipole correction. Its k-mesh is 2×2 shifted for structures and 3×3 for energies, which are extrapolated from a Gaussian smearing of 0.2 eV. Each energy had a search for lower electronic states. rev-vdW-DF2's also tested for a magnet, and the other methods have spin only where it found one. Wavenumbers are with the slab held still, so by the reduced mass the stretch of a bond to one of its atoms is too low, by up to about half where that atom is much the lighter. Reactants and products are each at their lowest found, and apart, from runs that aren't among those timed here. Atoms count as bonded within 1.22 times the sum of their covalent radii plus 0.1 Å, and hollows of different stacking aren't told apart.", "search": "The learned potential PET-MAD began 18 scans and 40 guesses with the bonds half made, and refined the lowest, which it also tried at 24 other places. Another learned potential climbed from 32 copies of the lowest tops. DFT tried 3 of the lowest paths, and a lower one may exist. Moves between sites and conformers are taken to be faster than the step. One calculator jumped between all these structures, which is the likely cause of any warning on its trajectory's energy.", "known_errors": ["Against 15 barriers of small molecules on Ru, Rh, Ir and NiAl, derived from measurements (three are those of functionals that match molecular beams, one of them RPBE), the mean absolute error was 0.41 eV (46% of the mean size) in rev-vdW-DF2, 0.50 (55%) in r²SCAN+rVV10, 0.35 (39%) in optB88-vdW and 0.16 (18%) in RPBE. On average rev-vdW-DF2 put the 7 from the gas 0.56 eV (77%) too low, the 5 splittings on the surface 0.29 eV (31%) too low and the 3 recombinations 0.28 eV (22%) too high. In rev-vdW-DF2, 29 differences between them of over 0.2 eV (0.87 on average) were 58% off, and 86% had the right sign. So rev-vdW-DF2 missed our pass mark (0.2 eV and 25%, with differences under 50% off and 85% right in sign). RPBE met it. Trends between faces are barely tested. No measured case had a halogen, a precursor or a large ligand, or was on Mo or a silicide.", "A random 162 steps were searched again on PET-MAD alone, about three times as hard and from another seed. In rev-vdW-DF2 its top was over 0.1 eV lower (about 14% of a typical barrier) in 24, and that much higher in 11. Only 10 of the lower ones were converged saddles that lead to the products, and those were at most 0.5 eV lower.", "As a test of the program alone, VASP made r²SCAN+rVV10 single points on the same structures for 1099 steps of smaller fragments without spin. Its barriers differed from our DFT code's by a mean 0.004 eV (0.6% of their mean size), and by at most 0.03."], "outcome": "The top is a saddle that was converged on DFT's forces, with a negative curvature along its mode. DFT relaxations from its two sides gave the structures before and after it. Those could stop at 0.05 eV/Å, so either may be a shelf and no true minimum.", "top_above_the_reactants_eV": {"rev-vdW-DF2": 1.59, "r²SCAN+rVV10": 1.74, "optB88-vdW": 1.68, "RPBE": 1.68, "range": "0.15 eV, 9% of their mean size (0.15 eV without RPBE)"}, "reaction_energy_eV": {"rev-vdW-DF2": -0.19, "r²SCAN+rVV10": -0.26, "optB88-vdW": -0.09, "RPBE": -0.16, "range": "0.17 eV, 97% of their mean size (0.17 eV without RPBE)", "signs": "agree"}, "rates": {"about": "By transition-state theory, at kT/h over the highest in free energy of the top and the two sides, with no tunnelling, diffusion or count of equivalent paths. Where two fragments meet, a constant is per site, and is to be multiplied by both coverages. The adsorbate's atoms vibrate harmonically on a rigid slab, with imaginary modes and those under 50 cm⁻¹ raised to that, which understates the entropy of what is loosely bound.", "°C": [200, 300, 400], "forward": {"rev-vdW-DF2_zero_point_change_to_the_top_eV": -0.05, "rev-vdW-DF2_prefactor_over_the_top_at_300_°C_per_s": "3.8e+12", "log10_rate_constant_per_s": {"rev-vdW-DF2": [-3.8, -0.9, 1.1], "r²SCAN+rVV10": [-5.5, -2.3, 0.0], "optB88-vdW": [-4.8, -1.7, 0.4], "RPBE": [-4.8, -1.8, 0.4], "range": [1.7, 1.4, 1.1], "range_without_RPBE": [1.7, 1.4, 1.1]}}, "backward": {"rev-vdW-DF2_zero_point_change_to_the_top_eV": -0.02, "rev-vdW-DF2_prefactor_over_the_top_at_300_°C_per_s": "6.6e+12", "log10_rate_constant_per_s": {"rev-vdW-DF2": [-5.9, -2.6, -0.3], "r²SCAN+rVV10": [-8.3, -4.6, -2.0], "optB88-vdW": [-5.8, -2.5, -0.2], "RPBE": [-6.6, -3.1, -0.8], "range": [2.5, 2.1, 1.8], "range_without_RPBE": [2.5, 2.1, 1.8]}}}, "in_rev-vdW-DF2": {"apart": {"SiF2CH3*": "Si to 1 Si and 1 Zr; F to 1 Zr", "CH3*": "C to 1 Si and 1 Zr; H to 1 Zr", "SiF2*": "Si to 2 Si and 1 Zr"}, "along_the_path": {"before": {"eV_against_the_top_on_the_structures_mesh": -1.37, "parting_C1–Si5_Å": 1.85, "bonded": "Si to 1 Si"}, "top": {"eV_against_the_top_on_the_structures_mesh": 0.0, "parting_C1–Si5_Å": 2.04, "bonded": "C to 1 Si; Si to 1 Si and 1 Zr"}, "after": {"eV_against_the_top_on_the_structures_mesh": -1.52, "parting_C1–Si5_Å": 4.48, "bonded": "C to 1 Si and 1 Zr; H to 1 Zr; Si to 2 Si and 2 Zr"}}, "at_the_top": {"bonds_to_the_slab_Å": {"C1–Si(s)": [2.39], "Si5–Si(s)": [2.61], "Si5–Zr(s)": [2.79]}, "own_bonds_Å": {"C1–H2": 1.1, "C1–H3": 1.1, "C1–H4": 1.11, "C1–Si5": 2.04, "Si5–F6": 1.63, "Si5–F7": 1.62}, "bader_charge_e": -0.5, "bader_charges_e": {"C1": -0.74, "H2": 0.04, "H3": 0.02, "H4": 0.09, "Si5": 1.83, "F6": -0.87, "F7": -0.86}, "work_function_eV": {"clean": 4.95, "with_it": 5.04}, "d_band_centre_of_the_bonded_atoms_when_clean_eV": 1.29, "largest_move_of_a_slab_atom_Å": 0.28, "wavenumbers_cm-1": "193i 47 59 86 138 162 201 264 293 370 423 612 695 765 804 1193 1370 1373 2868 2923 2985", "structure_Å": "C1 0.00 0.00 1.63; H2 -0.74 -0.79 1.42; H3 -0.46 1.00 1.54; H4 0.20 -0.16 2.71; Si5 2.02 0.02 1.35; F6 2.35 -1.24 2.33; F7 2.30 1.27 2.36; Si(s) 0.44 -0.52 -0.66; Zr(s) 3.09 -0.05 -1.22"}}, "run_times": ["a search for a fragment's poses with the learned potential PET-MAD (61 atoms): 267 s on 16 vCPUs (AMD EPYC).", "a search for a step's saddles with the learned potential PET-MAD (61 atoms): 459 s on 16 vCPUs (AMD EPYC).", "rev-vdW-DF2 search for a saddle and its ends in our DFT code, with the learned potential PET-MAD choosing the steps (61 atoms): 708 s on 16 vCPUs (AMD EPYC).", "rev-vdW-DF2 relaxation of a slab in our DFT code (54 atoms): 18 s on 16 vCPUs (AMD EPYC).", "rev-vdW-DF2 single point on a slab in our DFT code, with a search for lower electronic states, 3 runs (54 to 61 atoms): 11 to 129 s each on 16 vCPUs (AMD EPYC).", "r²SCAN+rVV10 single point on a slab in our DFT code, with a search for lower electronic states, 2 runs (54 to 61 atoms): 67 to 105 s each on 16 vCPUs (AMD EPYC, Intel Xeon).", "optB88-vdW single point on a slab in our DFT code, with a search for lower electronic states, 2 runs (54 to 61 atoms): 27 to 50 s each on 16 vCPUs (Intel Xeon).", "RPBE single point on a slab in our DFT code, with a search for lower electronic states, 2 runs (54 to 61 atoms): 16 to 25 s each on 16 vCPUs (AMD EPYC).", "searches for saddles and their ends with a learned potential, and not DFT (61 atoms): 33 s on one shared H100.", "rev-vdW-DF2 force constants of an adsorbate by finite differences in our DFT code, 2 runs (61 atoms): 196 to 346 s each on 16 vCPUs (AMD EPYC, Intel Xeon)."]}